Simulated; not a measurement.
{"material": "amorphous Nb₀.₈Ga₀.₂O₂.₃ on Si", "family": "amorphous insulators on silicon, germanium and other cubic channels", "design": {"channel": "Si", "host": "Nb", "guest": "Ga", "share": 0.2, "nitrogen": 0}, "what": "band alignment of amorphous Nb₀.₈Ga₀.₂O₂.₃ and Si(001), as the mean of 10 stacks", "method": "A stack is periodic, with two abrupt interfaces on Si(001), and has no native oxide, interlayer, hydrogen or fixed charge. The insulator has just enough extra anions to take the electrons of the faces' cut bonds. The insulator was melted and quenched between the faces by the learned potential PET-MAD, with every mass set to 25 u, under restraints that keep the channel whole, its back bonds free of anions, the anions apart and the film unpolarised. Then r²SCAN relaxed it for up to about eight steps at one k-point, with the channel's inner planes held, and lined up the two sides by the potentials at their atoms. The insulator's edges are medians over 6 cells of the glass alone, which PET-MAD quenched and r²SCAN relaxed. They are from PBE0 with 1/ε∞ of exact exchange, in one snapshot of PET-MAD's zero-point and 300 K vibrations. The channel's edges are HSE06's at r²SCAN's lattice, with the valence edge raised as spin–orbit coupling raises r²SCAN's. The code is our DFT code, but for the channel's lattice and spin–orbit shift and the glass's ε∞, which are VASP's. The optical permittivity is from r²SCAN in VASP.", "check_against_measurements": {"summary": "This method failed its check, against internal photoemission from one group on 12 channels and photoemission from seven groups on silicon. Between channels, a change in the insulator's conduction edge over the channel's valence edge was 0.68 eV off (root mean square), where 0.5 was allowed and predicting no change gives 0.70. A change of insulator was 0.69 eV off for electrons, against 0.64, and 0.87 for holes, against 0.92. Without silica, both were about twice as far off as predicting no change. Against internal photoemission, the conduction edges of insulators other than silica lay 0.5 eV too low on silicon, on average, and 0.5 eV too high on germanium. Barriers for holes were 0.7 eV too high on average, and Al₂O₃'s and HfO₂'s on silicon 0.9 to 2.3 eV too high. Nine of the alloy channels weren't compared, SiGe among them. The channel's gap, which the barrier for electrons subtracts, is unchecked, as are the density, the permittivity and the bonds.", "properties": {}}, "caveats": ["The potential feels no long-range field, and it sets where the ions near the interface end up, and so the interface's dipole. Melting eight pairs again in r²SCAN moved their mean barriers by up to 0.7 eV, and the standard errors leave that out.", "A stack has a gap if r²SCAN gives it over 0.3 eV at its one k-point. The others are averaged in, and the mean is unsound if they are the majority.", "By our own rule, a cell is partly crystallised if its cations' strongest Bragg peak is over half a perfect crystal's. Glassy ones have 0.15 to 0.4 of it, and some lie between.", "The hybrid's gaps of these glasses can miss those of real films by about 2 eV either way. Silica's is 9.9 eV against a measured 8.9 (Afanas'ev and Stesmans, 2000)."], "percent_of_stacks_with_a_gap": 50.0, "channel_gap_ev": 1.117, "values": {"electron_barrier_ev": 0.41, "hole_barrier_ev": 4.07, "insulator_gap_ev": 5.597}, "standard_errors_of_sampling": {"electron_barrier_ev": 0.128, "hole_barrier_ev": 0.092, "insulator_gap_ev": 0.162}, "standard_deviation_between_stacks_ev": 0.224, "with_the_glass_edges_from": {"r2scan": {"electron_barrier_ev": -0.461, "hole_barrier_ev": 2.846}, "hse06": {"electron_barrier_ev": -0.165, "hole_barrier_ev": 3.565}, "dielectric_dependent_pbe0_at_rest": {"electron_barrier_ev": 0.35, "hole_barrier_ev": 4.239}}, "partly_crystallised_but_counted_with_the_rest": {"stacks": "0 of 10", "cells_of_the_glass": "0 of 6"}, "definitions": "The barrier for holes is the channel's valence edge less the insulator's, and that for electrons is the insulator's conduction edge less the channel's. By our own rule, the glass's valence edge passes over one filled level for every 20 anions, which in oxides usually puts it 0.2 to 0.7 eV under the highest, and with nitrogen can put it further. Its conduction edge passes over up to as many empty levels that are spread over fewer than ten atoms.", "run_times": ["r²SCAN and HSE06 on the channel's crystal in our DFT code (8 atoms): 26 s on 16 vCPUs (Intel Xeon).", "melt, quench and vibrations of the glass with PET-MAD, 6 runs (99 atoms): 1,712 to 1,786 s each on 4 vCPUs (AMD EPYC).", "r²SCAN relaxation of the glass in our DFT code, 6 runs (99 atoms): 192 to 906 s each on 16 vCPUs (AMD EPYC, Intel Xeon).", "levels of the glass in our DFT code, once with HSE06 and twice with dielectric-dependent PBE0, 6 runs (99 atoms): 352 to 685 s each on 16 vCPUs (AMD EPYC, Intel Xeon).", "melt and quench of the insulator on the channel with PET-MAD, 10 runs (216 atoms): 612 to 1,655 s each on 16 vCPUs (AMD EPYC, Intel Xeon).", "r²SCAN relaxation of the stack in our DFT code, 10 runs (216 atoms): 164 to 648 s each on 16 vCPUs (AMD EPYC, Intel Xeon)."]}